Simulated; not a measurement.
{"material": "amorphous SiO₂/largely crystalline HfO₂ with an oxide layer of 75% Lu and 25% Dy", "family": "dipole layers between amorphous silica and largely crystalline hafnia", "design": {"dopant": "Dy", "codopant": "Lu", "share": 75}, "added_cations_1e14_per_cm2": {"Dy": 1.81, "Lu": 5.44}, "method": "Learned potentials made this structure. NEP89 quenched the two films, and PET-MAD relaxed them, and then, with every mass set to 25 u, melted the middle of the stack at 5000 K, held it at 3200 K for 4.5 ps, cooled it to 1400 K in 9 ps and then to 100 K, and relaxed it. r²SCAN in our DFT code at 500 eV (PAW, Γ point, dipole correction) then relaxed it for up to 12 steps, towards 0.12 eV/Å. Atoms tagged 0 stayed where the potentials put them, and those tagged 2 moved as one body. The undoped stacks' and crystalline oxides' values were calculated beforehand in our DFT code, with the same PAW files. A threshold shift is the vacuum step of a blank, which is the same stack with a layer of HfO₂, less this stack's. The learned potential is poor for open 4f shells, so it melted Y in place of Dy, and only the DFT relaxation tells the two apart. There Dy is trivalent, with its 4f electrons held in the core, so their levels are left out of the gap.", "check_against_measurements": "This method missed its check: for six elements, differences between mean shifts were 0.32 V off, where 0.25 was allowed and predicting no change gives 0.44. That supports a large change's direction, and not its size. The other quantities are unchecked. Measured with Dy alone, in other stacks: about −0.25 V from a 1 nm cap, of which an unknown share reached the interface (Van Elshocht et al., Journal of Vacuum Science and Technology B 27, 209, 2009). No measured shift was compared for Lu.", "limits": "There is no silicon channel, gate metal or fixed charge, and the layer was put at the interface by hand. The potentials have no explicit long-range electrostatics. PET-MAD's energies favour large dipoles more than r²SCAN's do, so it probably exaggerates differences between layers. The slab's free faces can set its gap. The melt's height is fixed by an assumed volume for each oxide, which the added thickness mostly repeats.", "note": "This is one small glass. Its step scatters from glass to glass by 0.6 to 1.2 V, depending on the layer, so only the mean of many is a prediction. A state's shares are as our DFT code divides it among the atoms, and another division would give other shares.", "caution": "Some of these results are doubtful; see the notes after them.", "zero_of_the_shifts": "The blank only adds HfO₂ to HfO₂, which should shift nothing, yet its vacuum step lies 0.26 ± 0.05 V from that of the stack with no layer, for an unknown cause. So the zero of these shifts is unsure by about that much, and those from the blank were mostly more negative than the measured ones.", "threshold_shift_of_all_cells_V": {"mean": -0.384, "standard_error": 0.072, "cells": 127, "mean_from_the_stack_with_no_layer": -0.117}, "r2SCAN": {"vacuum_step_hafnia_less_silica_eV": -1.038, "slab_gap_eV": 4.514, "highest_filled_state_shares": {"O": 0.95, "Si": 0.0, "Hf": 0.05, "Lu": 0.0, "Dy": 0.0}, "lowest_empty_state_shares": {"O": 0.45, "Si": 0.01, "Hf": 0.52, "Lu": 0.01, "Dy": 0.02}, "threshold_shift_V": -0.301, "largest_force_left_eV_per_angstrom": 0.09, "dopants": {"Dy": {"effective_coordination_number": 5.92, "oxygen_bond_angstrom": 2.324, "share_of_its_oxygens_on_Si": 0.18, "share_of_its_oxygens_on_Hf": 0.82}, "Lu": {"effective_coordination_number": 4.7, "oxygen_bond_angstrom": 2.204, "share_of_its_oxygens_on_Si": 0.46, "share_of_its_oxygens_on_Hf": 0.61}}, "Si_O_Si_bridges": 40, "oxygens_on_one_Si": 16, "O_O_bonds": 0}, "structure_from_the_learned_potentials": {"cell_angstrom": [10.5, 10.5, 30.0], "elements": "O Si O O O O Si O O O Si O O O Si O O Si O Si O Si O O O Si O Si Si O Si Si O O O O Si O O O O O Si O O O O O Si Si Si Si O O O O O O O O Si O O Si Si Si O O Si O Si O Hf O O O Hf Hf Hf O O O Hf Hf O O O Hf Hf O O Hf O O O O Hf O O Hf Hf Hf O O O O O O Hf O Hf O O O O O Hf O Hf Hf O Hf O Hf O O O O O O Hf O Hf O O O O O Hf Hf O O O O O O Lu O O Lu O O O Lu Lu Lu O O Lu Dy O O O Dy", "tags": "10101111011001011011101010001011110111000010000100101010010000010110110022222221112212211212111112211222112221112121212121212121221122121211121111111111111111111111", "positions_angstrom": [[6.614, 6.023, 15.069], [9.276, 6.598, 9.209], [3.407, 10.292, 12.027], [2.996, 5.014, 5.492], [8.251, 10.352, 11.239], [6.986, 8.017, 11.257], [0.839, 2.723, 12.686], [1.117, 6.639, 11.997], [1.563, 6.036, 7.223], [8.473, 6.032, 10.49], [0.671, 8.294, 11.977], [9.256, 2.443, 7.776], [2.486, 1.594, 9.216], [6.879, 3.674, 13.914], [8.118, 1.306, 7.665], [8.013, 8.821, 13.595], [7.616, 8.387, 16.197], [5.619, 5.34, 8.763], [5.743, 0.223, 11.032], [3.118, 9.128, 10.762], [7.534, 1.314, 14.269], [3.418, 9.474, 7.746], [10.016, 6.442, 14.056], [8.483, 7.932, 8.69], [1.495, 9.03, 10.786], [4.455, 5.193, 6.195], [5.246, 6.572, 5.832], [1.819, 4.564, 6.559], [6.674, 2.214, 13.219], [4.248, 5.209, 7.852], [4.958, 0.176, 12.461], [1.781, 2.893, 9.996], [0.101, 1.627, 13.646], [0.9, 2.181, 11.186], [0.328, 7.123, 9.155], [7.19, 5.889, 12.674], [8.183, 8.903, 11.973], [2.731, 4.06, 10.584], [0.644, 3.569, 9.063], [4.739, 2.2, 7.909], [10.146, 8.079, 6.781], [4.772, 8.794, 7.17], [7.047, 6.402, 11.146], [6.522, 4.073, 8.244], [7.016, 1.912, 6.631], [3.622, 9.763, 9.349], [6.17, 6.789, 8.291], [7.288, 2.221, 11.686], [5.922, 2.996, 7.153], [5.887, 7.631, 6.917], [7.174, 0.922, 10.67], [8.675, 8.676, 7.265], [0.982, 9.027, 13.354], [8.685, 10.321, 7.314], [9.607, 8.231, 11.597], [0.257, 4.085, 6.456], [2.465, 3.141, 7.08], [0.033, 4.162, 12.888], [2.119, 8.528, 7.599], [7.323, 1.287, 9.08], [10.026, 3.853, 7.91], [3.101, 0.407, 7.013], [5.366, 3.873, 5.893], [4.04, 4.865, 17.242], [0.922, 7.451, 7.662], [6.184, 5.168, 13.767], [4.708, 5.174, 13.23], [9.201, 5.213, 8.31], [0.63, 5.677, 13.261], [5.762, 5.579, 10.407], [3.167, 1.871, 7.761], [7.318, 8.254, 6.427], [9.614, 2.374, 22.978], [8.259, 9.378, 24.439], [3.008, 5.874, 24.449], [8.259, 5.873, 24.44], [9.627, 5.872, 22.972], [6.957, 4.121, 24.078], [9.626, 9.375, 22.97], [9.511, 5.85, 20.942], [4.269, 3.95, 15.939], [5.214, 1.672, 17.163], [1.712, 7.623, 24.079], [6.964, 7.624, 24.07], [1.734, 5.815, 19.755], [8.2, 0.638, 22.489], [5.809, 2.376, 24.507], [2.445, 3.71, 15.173], [8.368, 7.436, 20.314], [2.95, 4.116, 22.498], [9.417, 2.359, 20.944], [1.704, 0.626, 24.086], [7.526, 5.65, 19.376], [3.916, 0.536, 18.995], [6.79, 8.101, 19.188], [3.663, 7.978, 18.72], [5.401, 2.137, 19.064], [0.556, 2.374, 24.508], [5.479, 4.121, 22.694], [3.487, 0.553, 16.894], [2.876, 4.23, 20.349], [4.374, 5.874, 22.976], [0.231, 4.121, 22.696], [5.819, 5.879, 24.498], [6.443, 0.37, 19.616], [2.503, 5.402, 16.916], [2.963, 7.626, 22.494], [5.478, 0.628, 22.694], [4.362, 2.375, 22.985], [7.198, 2.769, 19.644], [2.521, 0.769, 20.384], [4.018, 5.901, 20.898], [5.82, 9.372, 24.5], [2.32, 2.823, 13.3], [5.489, 7.625, 22.682], [9.36, 1.544, 16.501], [6.957, 0.627, 24.077], [1.239, 7.909, 17.32], [4.374, 9.376, 22.978], [0.141, 2.167, 17.832], [3.0, 2.377, 24.467], [2.764, 7.529, 20.401], [8.201, 4.115, 22.49], [8.319, 7.101, 14.839], [0.567, 5.877, 24.503], [1.61, 0.671, 17.917], [3.008, 9.377, 24.45], [4.162, 2.387, 20.805], [0.23, 0.628, 22.695], [2.949, 0.638, 22.499], [5.221, 9.284, 19.092], [4.214, 9.222, 20.889], [1.706, 4.121, 24.085], [8.251, 2.376, 24.458], [1.606, 9.397, 20.247], [0.241, 7.624, 22.686], [9.602, 7.553, 18.81], [8.214, 7.626, 22.485], [8.305, 0.779, 20.341], [8.624, 4.145, 20.187], [9.085, 9.391, 20.789], [0.566, 9.371, 24.501], [1.689, 2.534, 19.94], [5.022, 9.482, 16.998], [4.121, 3.974, 18.649], [5.394, 9.723, 13.661], [2.019, 0.248, 13.941], [4.975, 6.165, 17.258], [8.9, 6.051, 16.491], [3.309, 5.706, 11.787], [3.71, 7.691, 11.153], [0.626, 3.496, 16.111], [5.129, 1.704, 13.087], [6.664, 10.025, 15.282], [0.263, 9.34, 18.591], [9.25, 2.673, 14.898], [9.921, 3.917, 18.661], [2.066, 5.423, 13.957], [7.045, 6.631, 17.534], [3.222, 7.726, 16.589], [2.852, 9.653, 15.544], [2.683, 1.726, 15.531], [9.622, 0.694, 18.876], [0.288, 5.937, 17.725]]}, "structure_after_r2SCAN": {"cell_angstrom": [10.5, 10.5, 30.0], "elements": "O Si O O O O Si O O O Si O O O Si O O Si O Si O Si O O O Si O Si Si O Si Si O O O O Si O O O O O Si O O O O O Si Si Si Si O O O O O O O O Si O O Si Si Si O O Si O Si O Hf O O O Hf Hf Hf O O O Hf Hf O O O Hf Hf O O Hf O O O O Hf O O Hf Hf Hf O O O O O O Hf O Hf O O O O O Hf O Hf Hf O Hf O Hf O O O O O O Hf O Hf O O O O O Hf Hf O O O O O O Lu O O Lu O O O Lu Lu Lu O O Lu Dy O O O Dy", "tags": "10101111011001011011101010001011110111000010000100101010010000010110110022222221112212211212111112211222112221112121212121212121221122121211121111111111111111111111", "positions_angstrom": [[6.446, 6.09, 14.957], [9.276, 6.598, 9.209], [3.382, 10.226, 12.019], [2.996, 5.014, 5.492], [8.252, 10.326, 11.154], [6.938, 7.989, 11.13], [0.647, 2.658, 12.595], [1.111, 6.594, 11.905], [1.563, 6.036, 7.223], [8.434, 5.978, 10.45], [0.604, 8.22, 11.816], [9.256, 2.443, 7.776], [2.486, 1.594, 9.216], [6.833, 3.677, 13.851], [8.118, 1.306, 7.665], [8.032, 8.709, 13.416], [7.747, 8.207, 16.073], [5.619, 5.34, 8.763], [5.733, 0.174, 11.051], [3.12, 9.097, 10.74], [7.394, 1.304, 14.263], [3.418, 9.474, 7.746], [10.075, 6.487, 13.974], [8.483, 7.932, 8.69], [1.5, 8.989, 10.703], [4.455, 5.193, 6.195], [5.246, 6.572, 5.832], [1.819, 4.564, 6.559], [6.584, 2.196, 13.192], [4.248, 5.209, 7.852], [4.922, 0.165, 12.472], [1.74, 2.847, 9.996], [-0.167, 1.647, 13.55], [0.774, 2.113, 11.098], [0.328, 7.123, 9.155], [7.177, 5.9, 12.644], [8.172, 8.851, 11.813], [2.697, 3.986, 10.598], [0.644, 3.569, 9.063], [4.739, 2.2, 7.909], [10.146, 8.079, 6.781], [4.772, 8.794, 7.17], [7.019, 6.38, 11.096], [6.522, 4.073, 8.244], [7.016, 1.912, 6.631], [3.622, 9.763, 9.349], [6.17, 6.789, 8.291], [7.241, 2.194, 11.674], [5.922, 2.996, 7.153], [5.887, 7.631, 6.917], [7.148, 0.903, 10.662], [8.675, 8.676, 7.265], [0.754, 8.993, 13.188], [8.685, 10.321, 7.314], [9.564, 8.146, 11.343], [0.257, 4.085, 6.456], [2.465, 3.141, 7.08], [-0.027, 4.166, 12.754], [2.119, 8.528, 7.599], [7.323, 1.287, 9.08], [10.026, 3.853, 7.91], [3.101, 0.407, 7.013], [5.366, 3.873, 5.893], [4.062, 4.43, 17.025], [0.922, 7.451, 7.662], [6.124, 5.151, 13.694], [4.665, 5.127, 13.135], [9.201, 5.213, 8.31], [0.622, 5.631, 13.177], [5.728, 5.546, 10.4], [3.167, 1.871, 7.761], [7.318, 8.254, 6.427], [9.431, 1.833, 22.642], [8.076, 8.837, 24.103], [2.826, 5.333, 24.113], [8.076, 5.332, 24.104], [9.444, 5.332, 22.636], [6.775, 3.58, 23.742], [9.444, 8.834, 22.634], [9.365, 5.327, 20.618], [4.284, 3.555, 15.685], [5.288, 1.02, 16.792], [1.529, 7.082, 23.742], [6.781, 7.083, 23.734], [1.588, 5.25, 19.412], [8.018, 0.097, 22.152], [5.626, 1.835, 24.17], [2.385, 3.457, 15.043], [8.234, 6.905, 19.991], [2.768, 3.575, 22.161], [9.267, 1.816, 20.608], [1.522, 0.085, 23.75], [7.399, 5.117, 19.035], [3.811, 0.035, 18.647], [6.625, 7.578, 18.948], [3.474, 7.451, 18.405], [5.306, 1.589, 18.739], [0.374, 1.833, 24.172], [5.297, 3.58, 22.358], [3.347, 0.07, 16.591], [2.754, 3.671, 20.023], [4.192, 5.333, 22.64], [0.048, 3.58, 22.359], [5.636, 5.338, 24.162], [6.303, -0.178, 19.296], [2.526, 4.978, 16.695], [2.78, 7.085, 22.158], [5.296, 0.087, 22.358], [4.18, 1.834, 22.649], [7.068, 2.218, 19.322], [2.388, 0.152, 20.029], [3.854, 5.354, 20.562], [5.637, 8.831, 24.164], [2.148, 2.608, 13.202], [5.307, 7.084, 22.346], [9.224, 1.346, 16.328], [6.775, 0.086, 23.741], [1.112, 7.376, 16.955], [4.191, 8.835, 22.642], [0.064, 1.688, 17.684], [2.818, 1.836, 24.13], [2.564, 6.957, 20.057], [8.019, 3.574, 22.154], [8.267, 7.025, 14.596], [0.385, 5.336, 24.166], [1.489, 0.089, 17.656], [2.825, 8.836, 24.114], [4.028, 1.847, 20.471], [0.048, 0.087, 22.359], [2.767, 0.097, 22.163], [5.056, 8.73, 18.79], [3.992, 8.758, 20.554], [1.523, 3.58, 23.749], [8.068, 1.835, 24.121], [1.422, 8.808, 19.884], [0.058, 7.084, 22.349], [9.392, 6.99, 18.404], [8.031, 7.085, 22.148], [8.165, 0.237, 20.014], [8.464, 3.633, 19.883], [8.95, 8.849, 20.451], [0.384, 8.83, 24.165], [1.564, 1.963, 19.569], [4.862, 8.929, 16.732], [4.049, 3.416, 18.344], [5.377, 9.772, 13.71], [1.819, 0.152, 13.766], [4.977, 5.716, 17.119], [8.761, 5.438, 16.038], [3.282, 5.675, 11.706], [3.719, 7.665, 11.108], [0.556, 3.326, 15.995], [5.033, 1.728, 13.003], [6.589, 10.024, 15.417], [0.089, 8.783, 18.198], [9.086, 2.759, 14.93], [9.81, 3.438, 18.422], [2.042, 5.288, 13.876], [7.05, 6.219, 17.214], [3.126, 7.269, 16.252], [2.68, 9.294, 15.238], [2.515, 1.455, 15.465], [9.49, 0.164, 18.546], [0.176, 5.366, 17.344]]}, "notes_on_the_results": {"known_limit": "Where our DFT code holds a lanthanide's 4f shell in the core, it uses pslibrary's PAW files with an added f projector. That projector was set by agreement with VASP, so a repeat in VASP isn't wholly independent. "}, "run_times": ["melt and quench of 2 cells with the learned potential PET-MAD, 64 runs (164 atoms): 2,667 to 5,602 s each on 4 vCPUs (AMD EPYC, Intel Xeon).", "r²SCAN relaxation in our DFT code, 127 runs (164 atoms): 112 to 2,844 s each on 16 vCPUs (AMD EPYC, Intel Xeon).", "HSE06 single point in our DFT code, 4 runs (164 atoms): 563 to 2,771 s each on 16 vCPUs (AMD EPYC, Intel Xeon)."]}